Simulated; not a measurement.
{"formula": "Eu2Au3Al4Si2", "space_group": "Cmmm", "property": "plasma frequency and Fermi velocity", "method": {"name": "r²SCAN", "program": "The DFT code and BoltzTraP2 26.3.1", "known_error": "In our tests on 28 metals, its plasma frequencies missed the measured ones by 13% in the median and were mostly too high, most of all in the magnets Fe and FeSn, at 1.7 and 2.6 times the measured."}, "notes": ["BoltzTraP2 interpolated the bands from 7590 irreducible k-points. The sums over the Fermi surface are at 300 K, without spin–orbit coupling. The plasma frequency is Drude's, unscreened. All electrons are taken to have one mean free path λ, which isn't calculated. Correlations that make electrons heavier are left out.", "These are the figures of the magnetic order that is given, and can change much with that order.", "The remaining notes are on the crystal's structure and ground state.", "r²SCAN puts Eu's filled 4f levels too high, which narrows the gap of a compound of divalent Eu or closes it, and its volume can be 5% too small.", "r²SCAN can choose the wrong magnetic order in a metal."], "structure": {"cell": {"a": 4.181, "b": 24.26, "c": 4.325}, "sites": [["Eu", "4i", 0, 0.1773, 0], ["Au", "2a", 0, 0, 0], ["Au", "4j", 0, 0.3773, 0.5], ["Al", "4i", 0, 0.4375, 0], ["Al", "4j", 0, 0.0603, 0.5], ["Si", "4j", 0, 0.2755, 0.5]], "relaxed_in": "r²SCAN", "starting_structure": "a calculated one, made by putting other elements into a structure from the Materials Project or the Crystallography Open Database and relaxing it with the learned potential PET-OMat"}, "values": {"plasma_frequency_eV": 3.54, "rms_fermi_velocity_1e5_m_per_s": 4.39, "resistivity_times_mean_free_path_1e-16_ohm_m2": 18.7, "lowest_plasma_frequency_eV": 2.7, "highest_plasma_frequency_eV": 4.03, "resistivity_times_mean_free_path_along_best_axis_1e-16_ohm_m2": 14.9, "resistivity_times_mean_free_path_along_worst_axis_1e-16_ohm_m2": 28.5}, "ground_state": {"method": "r²SCAN", "program": "dft", "energy_above_hull_meV_per_atom": 0, "magnetic_order": "antiferromagnetic"}, "notes_on_the_results": {"notes": ["The plasma frequency is 4.03 eV along a, 3.74 along c and 2.70 along b, with a root mean square of 3.54. On their own k-mesh, these sums have 0.49 states per eV and atom at the Fermi level.", "The resistivity times λ is 14.9 × 10⁻¹⁶ Ω m² along a, 17.2 along c and 28.5 along b, with a harmonic mean of 18.7.", "The remaining notes are on the crystal's structure and ground state.", "Spin–orbit coupling takes the ground state's density of states at the Fermi level from 0.50 to 0.63 per eV per atom."]}, "run_times": {"this_property": ["r²SCAN single point with band energies, 34 runs (22 atoms, 240 k-points, spin-polarised): from 66 s to 6.5 min (both of those: bands at 446 k-points) on 16 vCPUs, summing to 74 min.", "BoltzTraP2, band interpolation and Boltzmann transport, 5 runs (22 atoms): from 5 s (42 bands, 55 irreducible k-points) to 59 s (44 bands, 2,807 irreducible k-points) on 4 vCPUs (AMD EPYC), summing to 97 s.", "BoltzTraP2, band interpolation and Boltzmann transport (22 atoms, 44 bands, 7,590 irreducible k-points): 2.9 min on 32 vCPUs (Intel Xeon).", "Together these used 21 vCPU-hours."]}}